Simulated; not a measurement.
{"formula": "Sc3BBi", "space_group": "Cmmm", "property": "orbital make-up of the electronic states", "method": {"name": "r²SCAN, with Löwdin's projections of the states", "program": "our DFT code", "known_error": "In our tests on 61 crystals, our DFT code and VASP agreed within 0.05 eV on a centre and 1 point on a share nine times in ten, but another choice of orbitals often changes a share by 10 to 60% of itself, and typically moves a centre by 0.1 eV, or by 0.3 for an early metal's d and 0.7 for a metal's p."}, "notes": ["Our DFT code projects the states on free atoms' orbitals, made orthogonal by Löwdin's method, and our own script averages over energy, so counts and shares are approximate.", "A shell's centre is the mean energy of the middle 80% of its filled states, over all its element's atoms, and its marks are the means around their 10% and 90% points. Its count includes its share of the bonds, so a formally empty shell has one too.", "Energies are from the Fermi level, and states are counted down to −17 eV. A shell may have gaps between its marks, so its centre is a mean and needn't be a level. Weight in a distant band can pull a mark far out, and the centre too.", "Densities of states are of both spins, and are converged to about 5%, except beside narrow peaks and in dips. Those at the Fermi level are averaged over about 0.1 eV, so beside a steep edge they take in its tail.", "The rest of the states lies in shells that aren't named, such as most elements' outer s, or in no orbital, as between the atoms. Most metals' empty p shells aren't projected on, so their neighbours' counts and shares take in part of that weight.", "The d shell of Sc is wide enough to take in part of the neighbours' states, so its weight in the filled states and at the Fermi level can be too high.", "These states are calculated without spin–orbit coupling, which would split Bi 6p."], "caution": "The crystal's structure or ground state is in some doubt; see the notes after the results.", "structure": {"cell": {"a": 6.533, "b": 13.815, "c": 4.641}, "sites": [["Sc", "4e", 0.25, 0.25, 0], ["Sc", "4g", 0.2416, 0, 0], ["Sc", "4j", 0, 0.1296, 0.5], ["B", "4i", 0, 0.1268, 0], ["Bi", "4j", 0, 0.3631, 0.5]], "relaxed_in": "r²SCAN", "starting_structure": "a calculated one from the Alexandria database"}, "values": {"filled_shells": {"Sc 3d": {"electrons_per_atom": 1.8, "centre_eV": -1.9, "lower_mark_eV": -5.2, "upper_mark_eV": -0.4}, "B 2p": {"electrons_per_atom": 2.8, "centre_eV": -1.82, "lower_mark_eV": -3.6, "upper_mark_eV": -0.9}, "Bi 6s": {"electrons_per_atom": 1.7, "centre_eV": -11.47, "lower_mark_eV": -11.9, "upper_mark_eV": -9.7}, "Bi 6p": {"electrons_per_atom": 3.9, "centre_eV": -3.13, "lower_mark_eV": -4.4, "upper_mark_eV": -1.6}}, "states_at_the_fermi_level_per_eV_per_atom": 0.47, "mean_states_per_eV_per_atom_in_ranges_from_the_fermi_level": {"−1.5 to 0 eV": 0.57, "−0.3 to 0 eV": 0.32, "0 to 0.3 eV": 0.59, "0 to 1.5 eV": 0.91}, "shares_at_the_fermi_level_percent": {"Sc 3d": 84, "B 2p": 5, "Bi 6p": 2, "the rest": 9}, "states_at_the_fermi_level_per_eV_per_atom_of_its_element": {"Sc 3d": 0.65, "B 2p": 0.11, "Bi 6s": 0.007, "Bi 6p": 0.051}}, "ground_state": {"method": "r²SCAN", "program": "our DFT code", "energy_above_hull_meV_per_atom": 78, "magnetic_order": "ferromagnetic", "kind_of_order_is_decided_in_this_method": false}, "notes_on_the_results": {"notes": ["Within 1.5 eV of the Fermi level the density of states, per eV and atom and averaged over about 0.1 eV, is highest (1.41) at the upper end of that range. Within 1.5 eV of the Fermi level it is lowest (0.25) at −0.35 eV.", "The remaining notes are on the crystal's structure and ground state.", "The magnetic order is undecided, since a rougher run with opposed spins, which are slight within the atomic spheres, ended near or below parallel spins and wasn't followed up. DFT often gives a metal weak moments that the real one lacks, so this one's may not be real."]}, "run_times": {"this_property": ["Our DFT code, r²SCAN single point with density of states (10 atoms, 288 k-points, 1,694-point k-mesh for the density of states, spin-polarised): 1.7 min on 16 vCPUs (Intel Xeon)."]}}